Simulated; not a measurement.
{"formula": "ZrRh4Zn2Sn", "space_group": "P4/mmm", "property": "Mössbauer parameters", "of": {"nucleus": "119Sn"}, "method": {"name": "r²SCAN", "program": "dft", "known_error": "In our tests its isomer shifts missed 27 measured ones by 0.12 mm/s on average, and its splittings were typically a quarter off, and too large for tin(II)."}, "notes": ["The parameters are for atoms at rest. Velocities are for the γ ray of 23.87 keV. The splitting has the sign of eQVzz, for the excited level's tabulated quadrupole moment Q of −132 mb (Stone, IAEA, INDC(NDS)-0833, 2021).", "The isomer shift is against CaSnO₃ or SnO₂, from the density at the nucleus by a straight line that is fitted to the measured shifts of 27 sites. How well it ranks similar crystals hasn't been tested.", "Spin–orbit coupling is left out, which can move the gradients at and beside Sn. In our tests it moved some heavy elements' by next to nothing, and Bi's in Bi₂Se₃ by over half."], "values": {"sites": {"Sn": {"isomer_shift_mm_per_s": 1.28, "quadrupole_splitting_mm_per_s": 0.17, "Vzz_1e21_V_per_m2": -2.02, "asymmetry": 0, "Vzz_axis": "along c"}}}, "structure": {"cell": {"a": 4.308, "c": 6.513}, "sites": [["Zr", "1a", 0, 0, 0], ["Rh", "4i", 0, 0.5, 0.2553], ["Zn", "1b", 0, 0, 0.5], ["Zn", "1c", 0.5, 0.5, 0], ["Sn", "1d", 0.5, 0.5, 0.5]], "relaxed_in": "r²SCAN", "starting_structure": "a calculated one from the Open Quantum Materials Database"}, "ground_state": {"method": "r²SCAN", "program": "dft", "energy_above_hull_meV_per_atom": 0, "magnetic_order": "none"}, "notes_on_the_results": {"notes": ["By Löwdin's projections, Sn's valence shell holds 1.33 s and 3.02 p electrons, of which the p orbital along the axis of Vzz holds 1.00 electrons, and the two across it 1.01 each on average. These counts move charge from anions to cations, so they compare only between sites with like neighbours, and to about 0.03 electron. In our tests an imbalance of under 0.2 electron followed the gradient poorly. In a few test crystals an s electron was worth about +3.6 mm/s of shift, and a p electron −0.4."]}, "run_times": {"this_property": ["r²SCAN single point with electric field gradients (8 atoms, 3,200 k-points): 16 s on 16 vCPUs (AMD EPYC).", "r²SCAN single point with electric field gradients (8 atoms, 1,536 k-points): 28 s on 4 vCPUs (AMD EPYC).", "r²SCAN single point (8 atoms, 720 k-points): 23 s on 4 vCPUs (AMD EPYC).", "Together these used 7.7 vCPU-minutes."]}}